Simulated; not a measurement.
{"formula": "RbLiU2Se5", "space_group": "I4/mcm", "property": "orbital make-up of the electronic states", "method": {"name": "r²SCAN+rVV10, with Löwdin's projections of the states", "program": "our DFT code", "known_error": "In our tests on 61 crystals, our DFT code and VASP agreed within 0.05 eV on a centre and 1 point on a share nine times in ten, but another choice of orbitals often changes a share by 10 to 60% of itself, and typically moves a centre by 0.1 eV, or by 0.3 for an early metal's d and 0.7 for a metal's p."}, "notes": ["Our DFT code projects the states on free atoms' orbitals, made orthogonal by Löwdin's method, and our own script averages over energy, so counts and shares are approximate.", "A shell's centre is the mean energy of the middle 80% of its filled states, over all its element's atoms, and its marks are the means around their 10% and 90% points. Its count includes its share of the bonds, so a formally empty shell has one too.", "Energies are from the valence-band top, and states are counted down to −12 eV, or −17 for Rb 4p, U 6d and Se 4p. A shell may have gaps between its marks, so its centre is a mean and needn't be a level. Weight in a distant band can pull a mark far out, and the centre too.", "In reality the 5f states of U are much changed by spin–orbit coupling and by correlation, which are left out, so their figures are only a rough guide.", "The shares of the highest filled and the lowest empty state are means over any states that are degenerate with them. Those within 0.3 eV can differ, since a flatter band nearby can outweigh that state.", "The rest of the states lies in shells that aren't named, such as most elements' outer s, or in no orbital, as between the atoms. Most metals' empty p shells aren't projected on, so their neighbours' counts and shares take in part of that weight.", "The d shell of U is wide enough to take in part of the neighbours' states, so its weight in the filled states can be too high.", "These states are calculated without spin–orbit coupling, which would split Rb 4p and Se 4p.", "The remaining notes are on the crystal's structure and ground state.", "A partly filled 5f shell has several states in r²SCAN, and a calculation can end in one that is up to 0.1 eV per atom above the lowest, with another gap and another ranking of the magnetic orders.", "The ground state's moments on uranium are the spins alone, without the orbital moments that spin–orbit coupling brings. The real moments on uranium, and their order, may be quite different, or they may vanish.", "r²SCAN puts the filled 5f levels of uranium too high and the empty ones too low, so the real gap may be much wider than r²SCAN's.", "r²SCAN+rVV10 can choose the wrong magnetic order, or give one to a crystal that really has none."], "caution": "The crystal's structure or ground state is in some doubt; see the notes after the results.", "values": {"filled_shells": {"Rb 4p": {"electrons_per_atom": 6.0, "centre_eV": -10.86, "lower_mark_eV": -10.9, "upper_mark_eV": -10.8}, "U 6d": {"electrons_per_atom": 2.4, "centre_eV": null, "lower_mark_eV": null, "upper_mark_eV": -1.5}, "U 5f": {"electrons_per_atom": 2.9, "centre_eV": -0.88, "lower_mark_eV": -2.5, "upper_mark_eV": -0.2}, "Se 4p": {"electrons_per_atom": 4.6, "centre_eV": -2.55, "lower_mark_eV": -4.2, "upper_mark_eV": -1.0}}, "shares_within_0.3_eV_of_the_valence_band_top_percent": {"U 5f": 76, "Se 4p": 18, "U 6d": 5, "the rest": 1}, "shares_within_0.3_eV_of_the_conduction_band_bottom_percent": {"U 5f": 87, "Se 4p": 8, "U 6d": 3, "the rest": 2}, "shares_of_the_highest_filled_state_percent": {"U 5f": 71, "Se 4p": 27, "the rest": 1}, "shares_of_the_lowest_empty_state_percent": {"U 5f": 89, "U 6d": 7, "Se 4p": 2, "the rest": 3}, "other_spins_edge_below_the_valence_band_top_eV": 0.24, "other_spins_edge_above_the_conduction_band_bottom_eV": 0.76, "top_and_bottom_have_opposite_spins": false}, "structure": {"cell": {"a": 7.958, "c": 14.658}, "sites": [["Rb", "4a", 0, 0, 0.25], ["Li", "4b", 0, 0.5, 0.25], ["U", "8h", 0.1611, 0.6611, 0], ["Se", "4c", 0, 0, 0], ["Se", "16l", 0.1453, 0.6453, 0.3769]], "relaxed_in": "r²SCAN+rVV10", "starting_structure": "a calculated one from the Alexandria database"}, "ground_state": {"method": "r²SCAN+rVV10", "program": "our DFT code", "energy_above_hull_meV_per_atom": 1, "magnetic_order": "ferromagnetic", "kind_of_order_is_decided_in_this_method": false}, "notes_on_the_results": {"notes": ["Part of U 6d lies far down, among the s bands, which pull its lower mark down to −12.5 eV, and can pull its centre too, which comes out at −4.34 eV, so neither is given as a value.", "The highest energy at which Rb 4p holds most of the states is −10.78 eV, and the next band begins 5.80 eV above that.", "The remaining notes are on the crystal's structure and ground state.", "The magnetic order is undecided, since the states that were compared may fill their orbitals differently."]}, "run_times": {"this_property": ["Our DFT code, r²SCAN+rVV10 single point with density of states (18 atoms, 5×5×5 k-mesh, 8×8×8 k-mesh for the density of states, spin-polarised): 63 s on 16 vCPUs (AMD EPYC)."]}}